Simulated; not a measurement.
{"formula": "Mg5Sn2Si2", "space_group": "Cmce", "property": "relaxed structure and formation energy", "method": {"name": "r²SCAN", "program": "dft", "known_error": "On alloys and other crystals with few anions or none in our tests, it missed measured formation enthalpies by 0.05 eV per atom and volumes by 1.5% on average. Its competing phases and elements may have used any of our builds. Put on one zero, their energies agreed within 0.13 meV per atom in nine of ten, but about one magnetic run in fifty ended in another state."}, "notes": ["A learned potential took the relaxation's first steps, and DFT finished it. No distortion of lower symmetry was looked for, except any that an order of spins or orbitals brings, so the crystal may be unstable against one.", "The values with spin–orbit coupling rest on a further run, with no atom moved. All the others leave it out.", "The hull is built from a list of measured and predicted phases of these elements, in the same method. Most of those were relaxed by a learned potential and then loosely by DFT, which in a few left the potential's cell as it was.", "The states at the Fermi level are averaged over about 0.1 eV.", "A label such as Mg1 counts that element's sites, in the structure's order.", "The formation energy is relative to hcp Mg, grey Sn and diamond Si.", "Our list of phases has no other structure of this formula, so none was compared.", "r²SCAN puts grey tin, the reference for Sn, about 0.1 eV per atom too far below white tin, the metal (against the real difference in Mehl et al., arXiv:2010.07168). So a metal's formation energy can be about 0.1 eV too high for each Sn atom, as our fit to measured intermetallics also finds, with a wide scatter. That changes its energy above the hull only where elemental Sn is a competing phase."], "structure": {"cell": {"a": 16.226, "b": 6.849, "c": 6.873}, "sites": [["Mg", "4a", 0, 0, 0], ["Mg", "16g", 0.121, 0.1797, 0.3198], ["Sn", "8d", 0.2335, 0, 0], ["Si", "8f", 0, 0.1217, 0.6221]], "relaxed_in": "r²SCAN", "before_relaxation": {"source": "a calculated one from the Alexandria database", "space_group": "Cmce", "cell": {"a": 16.349, "b": 6.895, "c": 6.887}, "sites": [["Mg", "4a", 0, 0, 0], ["Mg", "16g", 0.1199, 0.1804, 0.3203], ["Sn", "8d", 0.2332, 0, 0], ["Si", "8f", 0, 0.1216, 0.6228]]}}, "values": {"formation_energy_eV_per_atom": -0.106, "energy_above_hull_meV_per_atom": 102, "cohesive_energy_eV_per_atom": 2.82, "band_gap_eV": 0.0, "states_at_fermi_level_per_eV_per_atom": 0.16, "unenhanced_sommerfeld_coefficient_mJ_per_K2_per_mol_of_atoms": 0.38, "density_g_per_cm3": 3.61, "volume_Å3_per_atom": 21.22, "magnetic_order": "none", "formation_energy_with_spin_orbit_eV_per_atom": -0.106, "band_gap_with_spin_orbit_eV": 0.0, "states_at_fermi_level_with_spin_orbit_per_eV_per_atom": 0.16, "dimensions_of_bonding": 3, "is_polar": false, "nearest_neighbours_Å": {"Si–Si": 2.37, "Mg–Si": 2.72, "Mg–Sn": 2.94}, "neighbours": {"Mg1": "4 Si (2 at 2.72 and 2 at 2.73 Å) and 8 Mg at 3.19 Å", "Mg2": "3 Si (1 at 2.75, 1 at 2.88 and 1 at 2.89 Å), 3 Sn (1 at 2.94 and 2 at 3.11 Å) and 7 Mg at 3.19 to 3.57 Å", "Sn": "6 Mg (2 at 2.94 and 4 at 3.11 Å) and 4 Sn (2 at 3.47 and 2 at 3.48 Å)", "Si": "1 Si at 2.37 Å and 8 Mg at 2.72 to 2.89 Å"}, "lowest_mixture_of_other_formulas": [{"formula": "Mg2Sn", "space_group": "Fm-3m", "share_of_atoms": 0.667, "formation_energy_eV_per_atom": -0.26, "structure_is_from": "the Materials Project"}, {"formula": "Mg2Si", "space_group": "Fm-3m", "share_of_atoms": 0.167, "formation_energy_eV_per_atom": -0.204, "structure_is_from": "the Materials Project"}, {"formula": "Si", "share_of_atoms": 0.167}], "energy_above_that_mixture_meV_per_atom": 102}, "notes_on_the_results": {"notes": ["No moments survive from a start with parallel spins.", "Its electrons could fill whole bands, but these overlap the next by at least 1.16 eV."]}, "run_times": {"relaxation_and_ground_state": ["The learned potential PET-MAD, first guess at the structure, which DFT may not use (18 atoms): 8 s on 4 vCPUs (AMD EPYC).", "r²SCAN single point, 2 runs (18 atoms): 13 s (90 k-points, light settings) and 25 s (36 k-points, spin-polarised) on 4 vCPUs (Intel Xeon).", "r²SCAN single point, 2 runs (18 atoms): 10 s (90 k-points, spin-polarised, light settings) and 15 s (270 k-points) on 16 vCPUs (Intel Xeon).", "r²SCAN relaxation, 2 runs (18 atoms, 6 steps): 11 s (120 k-points) and 33 s (270 k-points) on 16 vCPUs (Intel Xeon).", "r²SCAN single point with band energies (18 atoms, 120 k-points, bands at 128 k-points): 14 s on 16 vCPUs (Intel Xeon).", "r²SCAN single point with density of states (18 atoms, 75 k-points, 600-point k-mesh for the density of states): 13 s on 16 vCPUs (Intel Xeon).", "r²SCAN+SOC single point with density of states (18 atoms, 75 k-points, 600-point k-mesh for the density of states): 42 s on 16 vCPUs (Intel Xeon).", "Together these used 40 vCPU-minutes."]}}